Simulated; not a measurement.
{"formula": "KSbH2Br8", "space_group": "P-1", "property": "electric field gradients and quadrupole couplings", "method": {"name": "r²SCAN+rVV10", "program": "dft", "known_error": "In our tests on 74 crystals, 83 quadrupole couplings of various elements lay typically 10% from the measured ones, and within 25% four times in five, though small ones can be far off."}, "notes": ["The gradients are for atoms at rest. Vzz is the tensor's principal value of largest size. A coupling is the size of eQVzz/h, for the isotope's tabulated quadrupole moment Q (Stone, IAEA, INDC(NDS)-0833, 2021). A site's number counts its element's sites in the structure's order.", "Spin–orbit coupling is left out, which can move the gradients at and beside Sb. In our tests it moved some heavy elements' by next to nothing, and Bi's in Bi₂Se₃ by over half.", "Our tests had no ²H.", "The remaining notes are on the crystal's structure and ground state.", "The gap of a halide in r²SCAN+rVV10 is typically 25 to 35% too narrow, by our tests."], "caution": "The crystal's structure or ground state is in some doubt; see the notes after the results.", "structure": {"cell": {"a": 6.719, "b": 6.806, "c": 8.98, "alpha": 116.05, "beta": 94.42, "gamma": 98.92}, "sites": [["K", "1a", 0, 0, 0], ["Sb", "1b", 0, 0, 0.5], ["H", "2i", 0.4573, 0.5142, 0.7789], ["Br", "2i", 0.0429, 0.6902, 0.2113], ["Br", "2i", 0.1786, 0.8091, 0.6469], ["Br", "2i", 0.3486, 0.2282, 0.5078], ["Br", "2i", 0.513, 0.7219, 0.9342]], "relaxed_in": "r²SCAN+rVV10", "starting_structure": "a calculated one from the Alexandria database"}, "values": {"sites": {"K": {"Vzz_1e21_V_per_m2": -1.46, "asymmetry": 0.3, "isotope": "39K", "quadrupole_coupling_size_MHz": 2.13, "highest_NQR_line_MHz": 1.08}, "Sb": {"Vzz_1e21_V_per_m2": 1.95, "asymmetry": 0.55, "isotope": "121Sb", "quadrupole_coupling_size_MHz": 25.6, "highest_NQR_line_MHz": 7.29}, "H": {"Vzz_1e21_V_per_m2": 1.62, "asymmetry": 0.01, "isotope": "2H", "quadrupole_coupling_size_MHz": 0.112, "highest_NQR_line_MHz": 0.085}, "Br1": {"Vzz_1e21_V_per_m2": 52.5, "asymmetry": 0.11, "Vzz_axis": "towards a neighbouring Sb", "isotope": "79Br", "quadrupole_coupling_size_MHz": 392, "highest_NQR_line_MHz": 196}, "Br2": {"Vzz_1e21_V_per_m2": 54.9, "asymmetry": 0.11, "Vzz_axis": "towards a neighbouring Sb", "isotope": "79Br", "quadrupole_coupling_size_MHz": 410, "highest_NQR_line_MHz": 205}, "Br3": {"Vzz_1e21_V_per_m2": 53.1, "asymmetry": 0.22, "Vzz_axis": "towards a neighbouring Sb", "isotope": "79Br", "quadrupole_coupling_size_MHz": 396, "highest_NQR_line_MHz": 200}, "Br4": {"Vzz_1e21_V_per_m2": 59.4, "asymmetry": 0.11, "Vzz_axis": "towards a neighbouring H", "isotope": "79Br", "quadrupole_coupling_size_MHz": 443, "highest_NQR_line_MHz": 222}}}, "ground_state": {"method": "r²SCAN+rVV10", "program": "dft", "energy_above_hull_meV_per_atom": 19, "magnetic_order": "none"}, "notes_on_the_results": {"notes": ["By Löwdin's projections, Br2's p orbital along the axis of Vzz holds 1.44 electrons, and the two across it 1.95 each on average; Br3's p orbital along the axis of Vzz holds 1.45 electrons, and the two across it 1.92 each on average; Br4's p orbital along the axis of Vzz holds 1.34 electrons, and the two across it 1.97 each on average. These counts move charge from anions to cations, so they compare only between sites with like neighbours, and to about 0.03 electron. In our tests such counts followed large changes of a gradient, but not always those of about 10%.", "The remaining notes are on the crystal's structure and ground state.", "The crystal's relaxation moved far from the starting structure."]}, "run_times": {"this_property": ["r²SCAN+rVV10 single point with electric field gradients (12 atoms, 120 k-points): 14 s on 16 vCPUs (Intel Xeon).", "r²SCAN+rVV10 single point (12 atoms, 120 k-points): 22 s on 16 vCPUs (Intel Xeon).", "Together these used 9.6 vCPU-minutes."]}}